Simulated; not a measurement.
{"formula": "Y5Mg4Ag", "space_group": "P4/mmm", "property": "Bader charges", "method": {"name": "r²SCAN, with Bader's analysis of the density", "program": "our DFT code", "known_error": "In our tests on over 100 crystals, our DFT code's and VASP's mean charges of an element differed by 0.01 e in the median, and by about 0.3 e at most, in perchlorates, where our DFT code's match a calculation with all the electrons."}, "notes": ["Sites are numbered by element in the order of the structure's list, and are given only where an element's atoms differ by 0.05 e or more.", "A Bader charge is not an oxidation state: in a salt it's usually smaller, and in an alloy it also counts how the atoms share the space.", "Our own script averages the atoms' charges, and gives any maximum of the density on a bond between two like atoms of a non-metal or metalloid to those atoms.", "Electrons between the atoms, as in an electride, count as an atom's unless the density has a maximum there."], "caution": "The crystal's structure or ground state is in some doubt; see the notes after the results.", "values": {"mean_charges_e": {"Y": 1.12, "Mg": -0.91, "Ag": -1.93}, "charges_of_unlike_sites_e": {"Y1": 0.98, "Y2": 0.98, "Y3": 1.32, "Mg1": -0.95, "Mg2": -0.88}, "mean_basin_volumes_Å3": {"Y": 22.4, "Mg": 30.4, "Ag": 34.8}}, "structure": {"cell": {"a": 3.751, "c": 19.082}, "sites": [["Y", "1a", 0, 0, 0], ["Y", "2g", 0, 0, 0.205], ["Y", "2g", 0, 0, 0.4089], ["Mg", "2h", 0.5, 0.5, 0.1025], ["Mg", "2h", 0.5, 0.5, 0.3048], ["Ag", "1d", 0.5, 0.5, 0.5]], "relaxed_in": "r²SCAN", "starting_structure": "a calculated one from the Alexandria database"}, "ground_state": {"method": "r²SCAN", "program": "our DFT code", "energy_above_hull_meV_per_atom": 4, "magnetic_order": "ferrimagnetic", "kind_of_order_is_decided_in_this_method": false}, "notes_on_the_results": {"notes": ["The remaining notes are on the crystal's structure and ground state.", "The magnetic order is undecided, since the lowest states are too close to rank with confidence. DFT often gives a metal weak moments that the real one lacks, so this one's may not be real."]}, "run_times": {"this_property": ["Our DFT code, r²SCAN single point with Bader charges (10 atoms, 507 k-points, spin-polarised): 28 s on 16 vCPUs (AMD EPYC)."]}}